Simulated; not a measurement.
{"formula": "Ti4Ge3Si", "space_group": "P2_1/m", "property": "electric field gradients and quadrupole couplings", "method": {"name": "r²SCAN", "program": "dft", "known_error": "In our tests on 74 crystals, 83 quadrupole couplings of various elements lay typically 10% from the measured ones, and within 25% four times in five, though small ones can be far off."}, "notes": ["The gradients are for atoms at rest. Vzz is the tensor's principal value of largest size. A coupling is the size of eQVzz/h, for the isotope's tabulated quadrupole moment Q (Stone, IAEA, INDC(NDS)-0833, 2021). A site's number counts its element's sites in the structure's order."], "caution": "Some of these results are doubtful; see the notes after them.", "structure": {"cell": {"a": 5.078, "b": 3.701, "c": 13.306, "beta": 90.22}, "sites": [["Ti", "2e", 0.1244, 0.25, 0.3367], ["Ti", "2e", 0.1334, 0.25, 0.8349], ["Ti", "2e", 0.3629, 0.25, 0.5926], ["Ti", "2e", 0.3672, 0.25, 0.0892], ["Ge", "2e", 0.6518, 0.25, 0.7735], ["Ge", "2e", 0.8376, 0.25, 0.5248], ["Ge", "2e", 0.8414, 0.25, 0.0261], ["Si", "2e", 0.6491, 0.25, 0.2731]], "relaxed_in": "r²SCAN", "starting_structure": "an ordered model of a disordered alloy, made by putting other elements into a structure from the Materials Project or the Crystallography Open Database and relaxing it with the learned potential PET-OMat"}, "values": {"sites": {"Ti1": {"Vzz_1e21_V_per_m2": -1.34, "asymmetry": 0.18, "Vzz_axis": "towards a neighbouring Si", "isotope": "49Ti", "quadrupole_coupling_size_MHz": 8.01, "highest_NQR_line_MHz": 1.71}, "Ti2": {"Vzz_1e21_V_per_m2": -0.64, "asymmetry": 0.55, "Vzz_axis": "towards a neighbouring Ge", "isotope": "49Ti", "quadrupole_coupling_size_MHz": 3.84, "highest_NQR_line_MHz": 0.796}, "Ti3": {"Vzz_1e21_V_per_m2": -0.59, "asymmetry": 0.5, "Vzz_axis": "at 21° to its shortest bond (to Ge)", "isotope": "49Ti", "quadrupole_coupling_size_MHz": 3.52, "highest_NQR_line_MHz": 0.734}, "Ti4": {"Vzz_1e21_V_per_m2": -0.7, "asymmetry": 0.3, "Vzz_axis": "towards a neighbouring Ge", "isotope": "49Ti", "quadrupole_coupling_size_MHz": 4.19, "highest_NQR_line_MHz": 0.89}, "Ge1": {"Vzz_1e21_V_per_m2": -4.29, "asymmetry": 0.5, "isotope": "73Ge", "quadrupole_coupling_size_MHz": 20.4, "highest_NQR_line_MHz": 3.32}, "Ge2": {"Vzz_1e21_V_per_m2": 5.42, "asymmetry": 1.0, "isotope": "73Ge", "quadrupole_coupling_size_MHz": 25.7, "highest_NQR_line_MHz": 3.92}, "Ge3": {"Vzz_1e21_V_per_m2": -5.73, "asymmetry": 0.95, "isotope": "73Ge", "quadrupole_coupling_size_MHz": 27.2, "highest_NQR_line_MHz": 4.17}, "Si": {"Vzz_1e21_V_per_m2": -1.87, "asymmetry": 0.64}}}, "ground_state": {"method": "r²SCAN", "program": "dft", "energy_above_hull_meV_per_atom": 32, "magnetic_order": "none"}, "notes_on_the_results": {"notes": ["At Ge1, Ge2, Ge3 and Si, a coarser mesh of k-points may change the gradient by up to a quarter, or by 0.04 × 10²¹ V/m² where it is small.", "Where the asymmetry is near 1, Vzz's sign and axis say little."]}, "run_times": {"this_property": ["r²SCAN single point with electric field gradients, 2 runs (16 atoms): 12 s (352 k-points) and 29 s (780 k-points) on 16 vCPUs (AMD EPYC)."]}}